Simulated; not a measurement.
{"formula": "Ca3Pt2Bi3", "space_group": "Cmcm", "property": "Bader charges", "method": {"name": "r²SCAN+rVV10, with Bader's analysis of the density", "program": "our DFT code", "known_error": "In our tests on over 100 crystals, our DFT code's and VASP's mean charges of an element differed by 0.01 e in the median, and by about 0.3 e at most, in perchlorates, where our DFT code's match a calculation with all the electrons."}, "notes": ["Sites are numbered by element in the order of the structure's list, and are given only where an element's atoms differ by 0.05 e or more.", "A Bader charge is not an oxidation state: in a salt it's usually smaller, and in an alloy it also counts how the atoms share the space.", "Our own script averages the atoms' charges, and gives any maximum of the density on a bond between two like atoms of a non-metal or metalloid to those atoms.", "Electrons between the atoms, as in an electride, count as an atom's unless the density has a maximum there.", "The values leave out spin–orbit coupling."], "structure": {"cell": {"a": 4.678, "b": 11.234, "c": 15.683}, "sites": [["Ca", "4c", 0, 0.1418, 0.25], ["Ca", "8f", 0, 0.4173, 0.1117], ["Pt", "8f", 0, 0.305, 0.6092], ["Bi", "4c", 0, 0.8467, 0.25], ["Bi", "8f", 0, 0.1316, 0.0321]], "relaxed_in": "r²SCAN+rVV10", "starting_structure": "a calculated one from the Alexandria database"}, "values": {"mean_charges_e": {"Ca": 1.4, "Pt": -1.36, "Bi": -0.49}, "charges_of_unlike_sites_e": {"Bi1": -1.07, "Bi2": -0.2}, "mean_basin_volumes_Å3": {"Ca": 14.9, "Pt": 30.5, "Bi": 33.5}}, "ground_state": {"method": "r²SCAN+rVV10", "program": "our DFT code", "energy_above_hull_meV_per_atom": 36, "magnetic_order": "none"}, "run_times": {"this_property": ["Our DFT code, r²SCAN+rVV10 single point with Bader charges (16 atoms, 288 k-points): 26 s on 16 vCPUs (AMD EPYC)."]}}